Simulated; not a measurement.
{"formula": "HfB2", "space_group": "P6/mmm", "property": "the thermal expansion, the Grüneisen parameter, and the volume and bulk modulus when warm", "method": {"name": "quasi-harmonic phonons, starting from the crystal as relaxed in r²SCAN", "program": "The DFT code; the learned potential PET-OMAD; the learned potential PET-MAD; the learned potential PET-OMat", "settings": {"functional": "r2SCAN", "axes": true}, "run_in": "r²SCAN", "by_quantity": ["bulk modulus: r²SCAN, Reuss's bound at 300 K", "Grüneisen parameter: r²SCAN, quasi-harmonic to first order, at 300 K", "heat capacity: r²SCAN, quasi-harmonic to first order, at constant pressure, with the electrons' part, if any, at 300 K", "linear thermal expansion: r²SCAN, quasi-harmonic to first order, at 300 K; a mean over directions", "mean linear thermal expansion: r²SCAN, quasi-harmonic to first order; a mean over directions"], "in_general": "Phonons at a few wavevectors are calculated with the crystal pulled and pushed, after relaxing it in the chosen functional. Grüneisen's relation gives the expansion, at the volume of 0 K. Further anharmonicity and magnetic disorder are left out. For 50 simple crystals at 300 K, PBEsol and r²SCAN were typically 5–10% off measurement, and one time in ten a quarter off (Adachi, 2009; Corruccini and Gniewek, 1961; others). The DFT code gives the forces and stresses. Our own scripts take the compliance and the phonons by finite differences, and sum over the modes. Learned potentials, on structures that they relaxed, usually guide the choice of wavevectors and swelling.", "caveats": ["Learned potentials only chose its wavevectors and screened its stability.", "This first-order formula was chosen here over the full quasi-harmonic one because it matched measured expansions better, and this crystal may have been among those compared."]}, "structure": {"cell": {"a": 3.136, "c": 3.479}, "sites": [["Hf", "1a", 0, 0, 0], ["B", "2d", "1/3", "2/3", 0.5]], "relaxed_in": "r²SCAN", "starting_structure": "a measured one from the Crystallography Open Database"}, "values": {"mean_linear_thermal_expansion_at_300_K_by_r²SCAN_in_10⁻⁶/K": 5.0, "mean_linear_thermal_expansion_from_300_to_1000_K_by_r²SCAN_in_10⁻⁶/K": 6.7, "mean_Grüneisen_parameter_at_300_K_by_r²SCAN": 1.39, "thermal_pressure_coefficient_at_300_K_by_r²SCAN_in_MPa/K": 3.77, "Reuss_bulk_modulus_at_300_K_by_r²SCAN_in_GPa": "247.3 (and 255.1 at 0 K without vibrations)", "heat_capacity_at_constant_pressure_at_300_K_by_r²SCAN_in_J/(K·mol_of_atoms)": 16.3, "volume_at_300_K_with_vibrations_by_r²SCAN_in_Å³_per_atom": "9.98 (and 9.88 without them)", "mean_linear_thermal_expansion_at_300_K_in_the_full_quasi-harmonic_approximation_by_r²SCAN_in_10⁻⁶/K": 5.1, "share_of_the_positive_part_of_the_expansion_at_300_K_that_modes_with_a_negative_Grüneisen_parameter_cancel_by_r²SCAN_in_%": 0, "thermal_expansion_along_a_at_300_K_by_r²SCAN_in_10⁻⁶/K": 4.4, "thermal_expansion_along_b_at_300_K_by_r²SCAN_in_10⁻⁶/K": 4.4, "thermal_expansion_along_c_at_300_K_by_r²SCAN_in_10⁻⁶/K": 6.3, "lowest_thermal_expansion_in_any_direction_at_300_K_by_r²SCAN_in_10⁻⁶/K": 4.4, "highest_thermal_expansion_in_any_direction_at_300_K_by_r²SCAN_in_10⁻⁶/K": 6.3}, "notes_on_the_results": {"notes": ["Thermal expansion, quasi-harmonic to first order, in the DFT code with r²SCAN. The phonons are frozen waves at 8 special wavevectors, in supercells of up to 18 atoms, with the crystal pulled and pushed by up to 0.8%. As a check, a set that samples the zone more coarsely (2 special wavevectors, in supercells of up to 12 atoms) gives a mean coefficient of 5.0 × 10⁻⁶/K and a mean Grüneisen parameter of 1.38. Along an axis the two sets differ by up to 0.1. Both sets were chosen by the learned potentials PET-OMAD and PET-MAD, which give 5.4 and 10.8 × 10⁻⁶/K for the mean coefficient, on structures that the potentials relaxed and DFT didn't.", "At 300 K the mean linear coefficient is 5.0 × 10⁻⁶/K: 4.4 across c and 6.3 along c. The mean coefficient is 1.9 at 100 K, 3.7 at 200 K, 5.9 at 400 K, 6.4 at 500 K, 7.0 at 700 K, 7.3 at 1000 K and 7.5 at 1300 K, and averages 6.7 from 300 to 1000 K. The modes and the stiffness are kept as at 0 K, so a real crystal's coefficient usually rises further when hot.", "At 300 K the coefficient is the mean Grüneisen parameter, 1.39, times the heat capacity, 2.70 J/(K cm³), over three times the bulk modulus, 249.2 GPa by Reuss's bound, all at the volume that zero-point motion gives at 0 K. The first two multiply to the thermal pressure coefficient, by which the pressure rises at fixed volume: 3.77 MPa/K. The full quasi-harmonic approximation, which lets the crystal soften as it swells and here, as a simplification, takes each frequency as a straight line in the strain, gives 5.1 × 10⁻⁶/K, which is no surer.", "The lowest third of the modes, at 165 cm⁻¹ on average and with 99% of their kinetic energy on Hf, have a Grüneisen parameter of 1.50, and add 2.6 × 10⁻⁶/K to the mean coefficient. For the middle third (534 cm⁻¹, 99% on B) those are 1.27 and 1.4, and for the highest (726 cm⁻¹, 100% on B) 1.31 and 1.0. In the coarser set of wavevectors the parameters differ from these by up to 0.02, and the frequencies by up to 2%. No mode at these wavevectors has a negative Grüneisen parameter.", "If the cell were held, the thermal pressure would grow by 3.70 across c and 3.87 along c, in MPa/K. The compliances that turn that into strain, at the volume of 0 K, are S₁₁ + S₁₂ = 1.65, S₁₃ = −0.44 and S₃₃ = 2.46 per TPa.", "Zero-point motion changes the static crystal's volume by +0.75%, and warming to 300 K by a further +0.24%, which makes 9.98 Å³ per atom. That takes the bulk modulus from the static crystal's 255.1 GPa to 247.3. The heat capacity at 300 K is 16.2 J/(K·mol of atoms) at constant volume, and 16.3 at constant pressure. Of each, 0.1 is the electrons'.", "The calculated modes' frequencies follow, in cm⁻¹ at the volume of 0 K, with each one's Grüneisen parameter under an even pressure in brackets. At q = (1/6, 0, 0), which stands for 7.4% of the zone: 92 (1.51), 93 (1.14), 128 (1.38), 460 (1.33), 484 (1.74), 494 (1.35), 553 (1.27), 781 (1.44), 823 (1.29). At q = (1/6, 0, 1/3), which stands for 14.8% of the zone: 133 (1.30), 144 (1.51), 170 (1.81), 453 (1.28), 486 (1.35), 517 (1.58), 616 (1.08), 789 (1.41), 807 (1.30). At M, which stands for 3.7% of the zone: 166 (1.47), 170 (1.73), 209 (1.50), 525 (0.94), 542 (1.30), 543 (1.37), 722 (1.69), 728 (1.44), 756 (0.94). At q = (1/2, 0, 1/3), which stands for 7.4% of the zone: 167 (1.77), 179 (1.38), 195 (1.38), 525 (0.94), 555 (1.34), 594 (1.14), 703 (1.51), 747 (1.64), 751 (0.92). At q = (1/6, 1/6, 0), which stands for 7.4% of the zone: 139 (1.30), 139 (1.63), 173 (1.57), 505 (1.18), 509 (1.56), 543 (1.28), 565 (1.27), 758 (1.55), 804 (1.25). At q = (1/6, 1/6, 1/3), which stands for 14.8% of the zone: 151 (1.39), 157 (1.48), 179 (1.63), 507 (1.15), 534 (1.47), 563 (1.28), 605 (1.10), 766 (1.50), 791 (1.24). At q = (1/3, 1/6, 0), which stands for 14.8% of the zone: 169 (1.42), 171 (1.69), 203 (1.48), 536 (1.38), 546 (1.31), 561 (1.00), 666 (1.26), 746 (1.39), 764 (1.38). At q = (1/3, 1/6, 1/3), which stands for 29.6% of the zone: 166 (1.72), 175 (1.43), 192 (1.38), 555 (1.32), 560 (1.01), 593 (1.14), 657 (1.29), 747 (1.19), 755 (1.57). Here q is in the reciprocal axes of the conventional cell.", "In DFT the crystal is stable at the wavevectors that were calculated, near the volume that zero-point motion gives it, and hasn't been tested elsewhere. The electrons are smeared by 0.25 eV, which can hide an instability that comes from states near the Fermi level. The crystal is stable throughout the zone in the learned potentials PET-OMAD, PET-MAD and PET-OMat, on structures that the potentials relaxed and DFT didn't. In a metal the axes are much less sure than their mean. Left out are defects, melting and other changes of phase, and any anharmonicity beyond the modes' shift with strain."]}, "run_times": {"this_calculation": ["The learned potential PET-OMAD, relaxation, and quasi-harmonic phonons in supercells (3-atom unit cell): 38 s on 4 vCPUs (Intel Xeon).", "The learned potential PET-MAD, relaxation, and quasi-harmonic phonons in supercells (3-atom unit cell): 54 s on 4 vCPUs (Intel Xeon).", "The learned potential PET-OMat, relaxation, and quasi-harmonic phonons in supercells (3-atom unit cell): 42 s on 4 vCPUs (Intel Xeon).", "r²SCAN single point, 18 runs: from 3 s (3 atoms, 5,508 k-points) to 15 s (6 atoms, 420 k-points) on 4 vCPUs (AMD EPYC), summing to 2.6 min.", "r²SCAN single point, 104 runs: from 9 s (12 atoms, 252 k-points) to 30 s (12 atoms, 245 k-points) on 16 vCPUs, summing to 27 min.", "Together these used 7.6 vCPU-hours."]}}